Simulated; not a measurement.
{"formula": "Nb2Ir2Au", "space_group": "P4/mbm", "property": "Mössbauer parameters", "of": {"nucleus": "197Au"}, "method": {"name": "r²SCAN", "program": "dft", "known_error": "Those of linear gold(I) were 11 to 38% too small, and those of square-planar gold(III) up to 1.9 mm/s off, most of all where the measured one is near zero."}, "notes": ["Spin–orbit coupling is left out, which can move the gradients at and beside Ir and Au. In our tests it moved some heavy elements' by next to nothing, and Bi's in Bi₂Se₃ by over half."], "values": {"sites": {"Au": {"isomer_shift_mm_per_s": null, "quadrupole_splitting_mm_per_s": 1.37, "Vzz_1e21_V_per_m2": 12.9, "asymmetry": 0, "Vzz_axis": "along c (towards a neighbouring Au)"}}}, "structure": {"cell": {"a": 7.602, "c": 2.923}, "sites": [["Nb", "4g", 0.1643, 0.6643, 0], ["Ir", "4h", 0.3682, 0.8682, 0.5], ["Au", "2b", 0, 0, 0.5]], "relaxed_in": "r²SCAN", "starting_structure": "a calculated one from the Alexandria database"}, "ground_state": {"method": "r²SCAN", "program": "dft", "energy_above_hull_meV_per_atom": 44, "magnetic_order": "none"}, "notes_on_the_results": {"notes": ["The parameters are for atoms at rest. Velocities are for the γ ray of 77.3 keV. The splitting has the sign of eQVzz, for the ground level's tabulated quadrupole moment Q of +547 mb (Stone, IAEA, INDC(NDS)-0833, 2021).", "At Au the isomer shift comes out as +1.25 mm/s.", "By Löwdin's projections in the DFT code, Au's d orbitals hold 9.64 electrons, and dxy + dx²−y² − (dxz + dyz)/2 − dz² is −0.04, with z along the axis of Vzz. These counts move charge from anions to cations, so they compare only between sites with like neighbours, and to about 0.03 electron. A positive imbalance makes Vzz more positive, but uneven p orbitals, which aren't counted, often outweigh it.", "The isomer shift is against a source in Pt, from the density at the nucleus by a straight line that is fitted to the measured shifts of 12 sites. It misses those by nearly a fifth of their range, so the shift isn't given as a value."]}, "run_times": {"this_property": ["r²SCAN single point with electric field gradients (10 atoms, 2,304 k-points): 2.0 min on 4 vCPUs (Intel Xeon).", "r²SCAN single point with electric field gradients on a coarser k-mesh as a check (10 atoms, 1,078 k-points): 50 s on 4 vCPUs (Intel Xeon).", "r²SCAN single point (10 atoms, 550 k-points): 42 s on 4 vCPUs (Intel Xeon).", "Together these used 14 vCPU-minutes."]}}